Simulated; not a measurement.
{"step": "HCl* → Cl* + H*", "covered_by": "Cl*, 7 in the cell, or 7.0 a nm²", "face": "Rh(111)", "about": "Part of a network of reactions for the thermal atomic layer deposition of Rh on itself. The slab was cut from the crystal at rev-vdW-DF2's lattice (a = 3.811 Å), and is 6.6 Å thick, with its lowest 50% of atoms held. In rev-vdW-DF2's tests of this slab with Cl, CO and an adatom, a finer k-mesh than the energies' moved an energy of adsorption by up to 0.01 eV (0.6%), a wider cell (where the site was the same) by 0.04 eV (2.1%), and more held layers by 0.06 eV (3.0%), where the percentages are of those energies' mean size. The clean slab has no moment in rev-vdW-DF2, but r²SCAN+rVV10 has a magnetic state that is 3 meV an atom lower, which isn't used.", "method": "Plane-wave PAW DFT in our DFT code. rev-vdW-DF2 made the structures and vibrations, from starts that learned potentials proposed, and r²SCAN+rVV10, optB88-vdW and RPBE are single points on those structures. optB88-vdW is close kin to rev-vdW-DF2, so their agreement shows little. RPBE has no dispersion, so it binds large fragments too weakly, to the slab and to each other. A star marks what is adsorbed. Energies are electronic, with no zero-point energy unless they say so. PET-MAD ran with D3 dispersion. The slab is Rh64, with its lowest 32 atoms held, in a cell of 1.01 nm² by 22.5 Å, with a dipole correction. Its k-mesh is 2×2 shifted for structures and 3×3 shifted for energies, which are extrapolated from a Gaussian smearing of 0.2 eV. Each energy had a search for lower electronic states. rev-vdW-DF2's also tested for a magnet, and the other methods have spin only where it found one. In a bond or a structure the slab's atoms are marked (s) and the layer's (l), and z is from the slab's highest atom under the layer alone. Atoms count as bonded within 1.22 times the sum of their covalent radii plus 0.1 Å, and hollows of different stacking aren't told apart. Wavenumbers are with the slab held still, so by the reduced mass the stretch of a bond to one of its atoms is too low, by up to about half where that atom is much the lighter. The layer is held still too, so the stretch of a heavy atom's bond to one of its light atoms can be several times too low. The layer's copies are spectators, and whatever the equation names is added to them. Every structure has that same count, which stay whole on the slab but are arranged anew, and its energy is taken against the layer alone, as its own search arranged it, which needn't be the lowest way. What is added can squeeze the spectators into the rest of a small cell, which can cost more than on a wide face at this coverage. Only a metal atom that is added, bare or in a complex, may bond to spectators, and not if one of its ligands is their like. Any other bond to one counts as another species, and so as another step. Whether such a layer would form, or last at a process's temperature, isn't tested here. Each reactant and product is at its lowest found, in a cell of its own with the whole layer.", "the_layer_alone_in_rev-vdW-DF2": {"copies_by_their_bonds": {"Cl to 2 Rh": 5, "Cl to 3 Rh": 2}}, "search": "The learned potential PET-MAD began 18 scans and 40 guesses with the bonds half made, tried tops in 32 further arrangements of the spectators, and refined the lowest. DFT tried 3 of its lowest paths, and a lower one may exist. Moves between sites, of the spectators too, are taken to be faster than the step.", "known_errors": ["Against 15 barriers of small molecules on Ru, Rh, Ir and NiAl, derived from measurements (three are those of functionals that match molecular beams, one of them RPBE), the mean absolute error was 0.41 eV (46% of the mean size) in rev-vdW-DF2, 0.50 (55%) in r²SCAN+rVV10, 0.35 (39%) in optB88-vdW and 0.16 (18%) in RPBE. On average rev-vdW-DF2 put the 7 from the gas 0.56 eV (77%) too low, the 5 splittings on the surface 0.29 eV (31%) too low and the 3 recombinations 0.28 eV (22%) too high. In rev-vdW-DF2, 29 differences between them of over 0.2 eV (0.87 on average) were 58% off, and 86% had the right sign. So rev-vdW-DF2 missed our pass mark (0.2 eV and 25%, with differences under 50% off and 85% right in sign). RPBE met it. Trends between faces are barely tested. No measured case had a halogen, a precursor or a large ligand, or was on Mo or a silicide.", "That check is of clean faces. Among spectators only two values were checked, water's binding among O on Ru and CO's barrier to burning among O on Rh (with 0.44 of a layer, against the measured 0.5), and the mean absolute error was 0.18 eV (20% of the mean size) in rev-vdW-DF2, 0.33 (37%) in r²SCAN+rVV10, 0.18 (21%) in optB88-vdW and 0.27 (30%) in RPBE. These are too few for a pass.", "A lower arrangement may exist. A fragment that is no step's reactant has seldom had such a start.", "Of 161 random states and tops on covered faces, a search twice as long from another seed found one lower by over 0.1 eV for 29 (18%), by 1.12 eV at most, and only a higher one for 25. It found one for 1 of the 2 that had none.", "In 14 random cases with no spin in the narrower cells, VASP's r²SCAN+rVV10 gave the saddles' heights over their two ends within 0.008 eV of this program's on average (1.0% of their mean size), and 0.04 eV at worst."], "outcome": "The top is a saddle that was converged on DFT's forces, with a negative curvature along its mode. DFT relaxations from its two sides gave the structures before and after it. Those could stop at 0.05 eV/Å, so either may be a shelf and no true minimum.", "top_above_the_reactants_eV": {"covered": {"rev-vdW-DF2": 0.41, "r²SCAN+rVV10": 0.38, "optB88-vdW": 0.44, "RPBE": 0.81, "range": "0.43 eV, 84% of their mean size (0.06 eV without RPBE)"}, "clean": {"rev-vdW-DF2": 0.0, "r²SCAN+rVV10": 0.0, "optB88-vdW": 0.0, "RPBE": 0.0}}, "top_above_the_free_molecule_eV": {"covered": {"rev-vdW-DF2": 0.17, "r²SCAN+rVV10": 0.13, "optB88-vdW": 0.16, "RPBE": 0.87, "range": "0.74 eV, 223% of their mean size (0.04 eV without RPBE)", "signs": "agree"}, "clean": {"rev-vdW-DF2": -0.32, "r²SCAN+rVV10": -0.44, "optB88-vdW": -0.34, "RPBE": 0.16}}, "top_above_the_products_eV": {"covered": {"rev-vdW-DF2": 0.72, "r²SCAN+rVV10": 0.82, "optB88-vdW": 0.67, "RPBE": 0.57, "range": "0.25 eV, 36% of their mean size (0.15 eV without RPBE)"}, "clean": {"rev-vdW-DF2": 1.52, "r²SCAN+rVV10": 1.73, "optB88-vdW": 1.44, "RPBE": 1.28}}, "reaction_energy_eV": {"covered": {"rev-vdW-DF2": -0.31, "r²SCAN+rVV10": -0.44, "optB88-vdW": -0.23, "RPBE": 0.24, "range": "0.68 eV, 223% of their mean size (0.21 eV without RPBE)", "signs": "differ, but only by RPBE's"}, "clean": {"rev-vdW-DF2": -1.52, "r²SCAN+rVV10": -1.73, "optB88-vdW": -1.43, "RPBE": -1.29}}, "rise_of_the_top_from_the_clean_face_eV": {"rev-vdW-DF2": 0.5, "r²SCAN+rVV10": 0.57, "optB88-vdW": 0.5, "RPBE": 0.71, "range": "0.21 eV, 37% of their mean size (0.07 eV without RPBE)", "signs": "agree"}, "rates": {"about": "By transition-state theory, at kT/h over the highest in free energy of the top and the two sides, with no tunnelling, diffusion or count of equivalent paths. Where two fragments meet, a constant is per site, and is to be multiplied by both coverages. The adsorbate's atoms vibrate harmonically on a rigid slab, with imaginary modes and those under 50 cm⁻¹ raised to that, which understates the entropy of what is loosely bound. They leave out the layer's own vibrations and the entropy of its arrangements.", "°C": [200, 300, 400], "forward": {"rev-vdW-DF2_zero_point_change_to_the_top_eV": -0.1, "rev-vdW-DF2_prefactor_over_the_top_at_300_°C_per_s": "8.0e+11", "log10_rate_constant_per_s": {"rev-vdW-DF2": [8.6, 9.2, 9.6], "r²SCAN+rVV10": [8.9, 9.4, 9.8], "optB88-vdW": [8.2, 8.9, 9.3], "RPBE": [4.2, 5.6, 6.6], "range": [4.7, 3.8, 3.2], "range_without_RPBE": [0.7, 0.5, 0.5]}}, "backward": {"rev-vdW-DF2_zero_point_change_to_the_top_eV": -0.09, "rev-vdW-DF2_prefactor_over_the_top_at_300_°C_per_s": "2.3e+13", "log10_rate_constant_per_s": {"rev-vdW-DF2": [6.6, 7.9, 8.8], "r²SCAN+rVV10": [5.5, 7.0, 8.0], "optB88-vdW": [7.1, 8.3, 9.1], "RPBE": [8.2, 9.2, 9.9], "range": [2.7, 2.2, 1.9], "range_without_RPBE": [1.6, 1.3, 1.1]}}, "from_the_gas": {"about": "Of an ideal gas that is trapped at every collision, and then either leaves or takes this step, on 15 sites a nm². It assumes a free way to where the path begins, which may be a ready hole in the layer, so the real chance may be orders of magnitude lower.", "collisions_per_site_and_s_at_10_Pa": [13000.0, 12000.0, 11000.0], "log10_chance_per_collision_if_the_way_in_is_free": {"rev-vdW-DF2": [-3.7, -3.4, -3.1], "r²SCAN+rVV10": [-3.2, -3.0, -2.8], "optB88-vdW": [-3.5, -3.2, -3.0], "RPBE": [-11.1, -9.5, -8.4], "range": [7.9, 6.5, 5.6], "range_without_RPBE": [0.5, 0.4, 0.3]}}}, "in_rev-vdW-DF2": {"apart": {"HCl*": "it lies clear of the slab", "Cl*": "Cl to 2 Rh", "H*": "H to 3 Rh"}, "along_the_path": {"before": {"eV_against_the_top_on_the_structures_mesh": -0.09, "parting_Cl1–H2_Å": 1.31, "bonded": "Cl to 1 Rh"}, "top": {"eV_against_the_top_on_the_structures_mesh": 0.0, "parting_Cl1–H2_Å": 1.47, "bonded": "Cl to 1 Rh; H to 1 Rh"}, "after": {"eV_against_the_top_on_the_structures_mesh": -0.49, "parting_Cl1–H2_Å": 3.09, "bonded": "Cl to 1 Rh; H to 3 Rh"}}, "at_the_top": {"bonds_to_the_slab_Å": {"Cl1–Rh(s)": [2.5], "H2–Rh(s)": [1.93]}, "own_bonds_Å": {"Cl1–H2": 1.47}, "bader_charge_e": -0.06, "bader_charges_e": {"Cl1": -0.3, "H2": 0.23}, "work_function_eV": {"the_layer_alone": 5.65, "with_it": 5.88}, "wavenumbers_cm-1": "225i 95 120 221 356 1105", "to_the_nearest_spectators_Å": ["H2–Cl(l) 2.69", "Cl1–Cl(l) 3.40", "Cl1–Cl(l) 3.41"], "structure_Å": "Cl1 0.00 0.00 2.48; H2 -1.20 0.03 1.64; Rh(s) 0.39 -0.20 0.02; Rh(s) -2.28 -0.21 0.05; Cl(l) -3.69 -0.97 1.83; Cl(l) 3.05 1.35 1.82; Cl(l) 0.36 -3.32 1.82"}}, "notes": ["HCl* is bound differently on the clean face (Cl to 1 Rh), so the two faces' values are of unlike states.", "The clean face's top is no saddle."], "doubts": ["The barrier to getting through the layer from the gas has no estimate here, and may be what limits this step."], "run_times": ["a search for a fragment's layers with the learned potential PET-MAD (80 atoms): 1,320 s on 16 vCPUs (AMD EPYC).", "anneals by molecular dynamics, and relaxations with a learned potential, and not DFT (71 atoms): 82 s on one shared H100.", "relaxations with a learned potential, and not DFT (71 atoms): 2 s on one shared H100.", "rev-vdW-DF2 relaxation of a slab in our DFT code, 4 runs (71 atoms): 32 to 49 s each on 16 vCPUs (AMD EPYC).", "rev-vdW-DF2 single point on a slab in our DFT code, with a search for lower electronic states, 3 runs (71 to 73 atoms): 17 to 310 s each on 16 vCPUs (AMD EPYC).", "a search for a fragment's poses with the learned potential PET-MAD (66 atoms): 140 s on 16 vCPUs (AMD EPYC).", "a search for a step's saddles with the learned potential PET-MAD, 2 runs (66 to 73 atoms): 597 to 1,580 s each on 16 vCPUs (AMD EPYC).", "a search for a fragment's poses among spectators with the learned potential PET-MAD (73 atoms): 225 s on 16 vCPUs (AMD EPYC).", "rev-vdW-DF2 search for a saddle and its ends in our DFT code, with the learned potential PET-MAD choosing the steps (73 atoms): 556 s on 16 vCPUs (AMD EPYC).", "r²SCAN+rVV10 single point on a slab in our DFT code, with a search for lower electronic states, 2 runs (71 to 73 atoms): 143 to 145 s each on 16 vCPUs (AMD EPYC).", "optB88-vdW single point on a slab in our DFT code, with a search for lower electronic states, 2 runs (71 to 73 atoms): 40 to 63 s each on 16 vCPUs (AMD EPYC).", "RPBE single point on a slab in our DFT code, with a search for lower electronic states, 2 runs (71 to 73 atoms): 26 to 42 s each on 16 vCPUs (AMD EPYC).", "rev-vdW-DF2 force constants of an adsorbate by finite differences in our DFT code (73 atoms): 129 s on 16 vCPUs (AMD EPYC)."]}